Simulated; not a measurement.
{"formula": "Er", "space_group": "P6_3/mmc", "property": "relaxed structure and ground state", "method": {"name": "r²SCAN+D3", "program": "our DFT code", "in_general": "The crystal is relaxed with density functional theory in our DFT code, a plane-wave PAW code, using r²SCAN+D3, with spin. That is r²SCAN, a meta-GGA functional, with the D3(BJ) correction for dispersion forces. DFT starts from a learned potential's guess (PET-MAD or PET-OMat) where that lies near the starting structure, and from the starting structure too where the guess goes far. A few collinear magnetic orders are tried wherever a moment survives, and the relaxation keeps the starting symmetry unless such an order lowers it. All this is at 0 K, for perfectly ordered crystals, without zero-point energy, spin–orbit coupling or a Hubbard U. D3 adds an attraction between pairs of atoms, whose strength goes by their elements and their numbers of neighbours. It is used with Becke–Johnson damping and without its three-body term. D4 has one, but its pair terms differ too, since they depend on charges and have other fitted numbers. In the binding between layers, chains or molecules, that difference outweighed the triples in about half of 38 crystals that we compared. For some elements the pairs' strength can change abruptly with the number of neighbours, which put steps of up to 75 meV per atom in the energies of their measured crystals as we scaled the cells. Such steps turned up with Cr, Mn, Fe, Co, Ni, Ge, Mo, Tc, Ru, Pd, In, Sn, W, Re, Tl and Pb, though seldom with some of them.", "caveats": ["Holding 4f in the core leaves false steps in formation energy. Beyond La's own error against measurement, our sesquioxides in plain r²SCAN are bound too weakly by 0.4 eV for each Pr, 0.25 for Nd and 0.1 for Sm, and too strongly by up to 0.1 for Tb to Er and 0.2 for Tm.", "The steps are smaller in alloys. The energy above competing phases mostly cancels these steps. A frozen 4f shell overstates the lanthanides' contraction. In our r²SCAN tests against measured cells, insulators' volumes were typically 2% too large with Pr or Nd and 1 to 2% too small with Dy to Tm, against 0.5% too large with Y, La or Lu.", "Our PAW files hold the 4f electrons of Er in the core, as those of a trivalent ion, so its 4f moments and levels are left out unless a method treats that shell by name."]}, "notes": ["Er is calculated as trivalent, with its 4f electrons held in the core, so their moment and levels are left out. Its PAW file is pslibrary's, regenerated by Quantum ESPRESSO 7.5's atomic code with an added f projector that was set by agreement with VASP.", "Holding 4f in the core leaves false steps in formation energy. Beyond La's own error against measurement, our sesquioxides in plain r²SCAN are bound too weakly by 0.4 eV for each Pr, 0.25 for Nd and 0.1 for Sm, and too strongly by up to 0.1 for Tb to Er and 0.2 for Tm. Gd's and Lu's, with 4f in the valence, are 0.15 and 0.2 too weak on that scale. The steps are smaller in alloys. The energy above competing phases mostly cancels these steps. A frozen 4f shell overstates the lanthanides' contraction. In our r²SCAN tests against measured cells, insulators' volumes were typically 2% too large with Pr or Nd and 1 to 2% too small with Dy to Tm, against 0.5% too large with Y, La or Lu."], "structure": {"cell": {"a": 3.531, "c": 5.649}, "sites": [["Er", "2c", "1/3", "2/3", 0.25]], "relaxed_in": "r²SCAN+D3", "starting_structure": "a measured one from the Crystallography Open Database", "before_relaxation": {"space_group": "P6_3/mmc", "cell": {"a": 3.559, "c": 5.587}, "sites": [["Er", "2c", "1/3", "2/3", 0.25]]}}, "values": {"volume_Å3_per_atom": 30.49, "density_g_per_cm3": 9.11, "formation_energy_eV_per_atom": 0.0, "band_gap_eV": 0.0, "magnetic_order_without_4f_moments": "ferromagnetic", "net_spin_moment_without_4f_moments_μB_per_formula_unit": 0.59, "largest_atomic_spin_moment_without_4f_moments_μB": 0.34}, "measured": ["Measured at an unlisted temperature: a = 3.559 Å and c = 5.587 Å (Spedding et al., Acta Crystallographica, 1956; COD 9010995). The relaxed volume is 0.5% smaller."], "notes_on_the_results": {"notes": ["Relaxed Er: space group P6_3/mmc, 2 atoms in the primitive cell, 30.49 Å³ per atom, 9.11 g/cm³", "Neighbours: Er has 12 Er (6 at 3.48 and 6 at 3.53 Å) [anticuboctahedron].", "Formation energy: 0.000 eV per atom, from hcp Er (space group P6_3/mmc, with weak ferromagnetic 5d moments in r²SCAN+D3).", "Magnetism: ferromagnetic, with a net moment of 0.59 μB per formula unit (μ₀M = 0.224 T). The moments within atomic spheres, whose radii are about 0.4 of each atom's shortest bond and so grow with it, are Er 0.34 μB. Er's 4f moment is left out, since its 4f electrons are held in the core.", "This is the lowest state found from seven collinear starts. On the structure relaxed from parallel spins, rougher runs with fewer k-points give the states these energies in meV per Er, by the share of Er–Er pairs that are opposed: parallel, 0; half at 3.48 Å (0.2 μB on Er), +6.1; no moments, +26. With each relaxed and with the full k-points, the best other state lies 4.9 meV per Er higher.", "Band gap (r²SCAN+D3): none, so it is a metal. The density of states at the Fermi level, averaged over about 0.1 eV, is 0.85 per eV per atom. Its spin polarisation is 3%, in favour of the minority spin."]}, "run_times": {"this_calculation": ["Our DFT code, r²SCAN+D3 single point, 13 runs: from 1 s (2 atoms, 1,152 k-points, light settings) to 52 s (4 atoms, 576 k-points, spin-polarised, light settings) on 4 vCPUs (AMD EPYC), summing to 4.0 min.", "Our DFT code, r²SCAN+D3 relaxation, 2 runs (2 atoms): 6 s (1,764 k-points, 4 steps) and 13 s (4,332 k-points, 3 steps) on 4 vCPUs (AMD EPYC).", "Our DFT code, r²SCAN+D3 relaxation, 6 runs (spin-polarised): from 7 s (2 atoms, 4,332 k-points, 2 steps) to 72 s (2 atoms, 4,332 k-points, 6 steps) on 16 vCPUs (AMD EPYC), summing to 2.5 min.", "Our DFT code, r²SCAN+D3 single point with band energies (2 atoms, 4,332 k-points, bands at 300 k-points, spin-polarised): 18 s on 4 vCPUs (AMD EPYC).", "s-dftd3, D3 dispersion energies at several volumes (2 atoms): 2 s on 4 vCPUs (Intel Xeon).", "Together these used 58 vCPU-minutes."]}}